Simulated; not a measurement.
{"material": "ScZn on AlGaN₂(10-10)", "family": "contacts to nitride semiconductors", "design": {"semiconductor": "AlGaN2", "face": "(10-10)", "contact": "ScZn"}, "name": "ScZn on AlGaN₂(10-10)", "semiconductor": "AlGaN2", "semiconductor_face": "(10-10)", "contact": "ScZn", "contact_structure": "relaxed from COD 1527719", "contact_space_group": "Pm-3m", "spin": "none, so any magnetic order is left out", "terminating_element": null, "segregated_element": null, "method": "Periodic cells of alternating semiconductor and contact, each with two interfaces and its own orientation of the contact, which takes the strain. The learned potential PET-MAD chose each cell's endings and arrangement. Our DFT code then relaxed all but the semiconductor's middle in r²SCAN (PAW, 480 eV). A barrier joins r²SCAN's Fermi level to the bulk's HSE06 band edges through the electrostatic potential in that middle, with spin–orbit coupling in the valence edge. It is the named face's, and the interface energy is the mean of that face's and the opposite one's. The interface energy is against the bulk semiconductor and the strained contact, whose strain energy is the learned potential's, at the chemical potentials given, which are in the middle of any range that is left free, and against the pure element for any added atoms. That with no reservoir has each cell at the potentials that favour it least, of those that the two crystals allow with the difference between the two mixed elements held as given. A relaxation has settled once its forces are under 0.12 eV/Å and the next step promises under 0.03 eV, or once they are under 0.35 eV/Å and two steps have gained under 0.03 eV.", "check_against_measurements": {"summary": "This method failed its comparison with measurements on such contacts. Against published electron barriers of 13 contacts on GaN and AlN, it was 1.16 eV off (root mean square), though studies of n-type and p-type layers differ by more than that among themselves. Within one study, the difference between two contacts was 1.00 eV off, which is worse than the 0.42 eV of predicting none. AlGaN₂, BN, most compounds and interface energies are unchecked. That comparison came before the search was made to favour stoichiometric faces, and a rerun of most of its cases was still worse than predicting none. The calculated gaps of GaN and AlN are 3.15 and 5.61 eV, against a measured 3.43 (Liu et al., MRS Proceedings) and 6.02 (Physical Review B 82, 075208, 2010). So these values are this method's, and aren't known to be a real contact's.", "properties": {}}, "notes": ["this face is nonpolar, but the ordered crystal's two sides differ, so the barrier is one side's, and is rough, as the potential's slope in the semiconductor's middle is followed in a straight line to the face", "every interface is clean and at 0 K; the search lets the outer 3 to 4 Å of each crystal mix, which for a reactive metal can take up most or all of the contact, as that may be only 11 Å thick", "the search is short and can miss the lowest arrangement, and the barriers have no image lowering or band bending", "the k-mesh is shifted to leave out the zone's centre, so states at a band's very edge aren't sampled; a negative barrier means that the Fermi level lies in the band, and its size is rough", "VASP supplied the band edges' small steps from the k-mesh to the true extrema, and the spin–orbit shift", "the two mixed elements' chemical potentials differ as the energies of formation of AlN and GaN do, or as nearly as the contact allows", "in choosing the cells, any more or less N than a stoichiometric face has was priced at whichever end of the semiconductor's range of chemical potentials favours it least", "AlGaN₂ is an ordered crystal, which stands for the alloy with equal parts"], "caution": "Some of these results are doubtful; see the notes after them.", "electron_barrier_eV": 1.38, "hole_barrier_eV": 2.8, "hse06_band_gap_eV": 4.18, "interface_energy_J_per_m2": -0.98, "interface_energy_with_no_reservoir_J_per_m2": -0.34, "values_are": "means over the cells", "cells_without_a_result": 0, "barrier_standard_error_eV": 0.27, "barrier_standard_error_is": "from the 0.27 eV by which such a contact's cells usually scatter", "chemical_potentials_against_the_elements_eV": {"Al": -2.6, "Ga": -0.65, "N": -0.65, "Sc": -0.43, "Zn": -0.43}, "cells": [{"contact_face": "(100)", "contact_strains_percent": [2.0, -5.5], "area_angstrom2": 64.1, "formula": "Al31Ga33N68Sc30Zn24", "electron_barrier_eV": 1.38, "hole_barrier_eV": 2.8, "interface_energy_J_per_m2": -0.98, "rough_electron_barrier_at_the_opposite_face_eV": 1.6, "k_mesh": [4, 4, 1], "largest_force_eV_per_angstrom": 0.102, "relaxation_settled": true, "thickest_mixed_layer_angstrom": 2.3, "contact_atoms": 54, "contact_atoms_over_3.6_angstrom_from_the_semiconductors": 29, "structure_from_the_learned_potential": {"lattice_angstrom": [[6.291, 0.0, 0.0], [0.0, 10.195, 0.0], [-0.001, 2.946, 38.136]], "species": ["Zn", "Zn", "Zn", "Zn", "Zn", "Zn", "Ga", "Ga", "Sc", "Sc", "Sc", "Sc", "Ga", "Ga", "Sc", "N", "N", "N", "N", "Sc", "N", "Al", "Al", "N", "Al", "N", "Al", "N", "N", "N", "N", "N", "Ga", "Ga", "Ga", "Ga", "Al", "N", "Al", "N", "Al", "N", "Al", "N", "Ga", "N", "Ga", "N", "Ga", "N", "Ga", "N", "Al", "N", "Al", "N", "Al", "N", "Al", "N", "Ga", "N", "Ga", "N", "Ga", "N", "Ga", "N", "Al", "N", "Al", "N", "Al", "N", "Al", "N", "Ga", "N", "Ga", "N", "Ga", "N", "Ga", "N", "Al", "N", "Al", "N", "Al", "N", "Al", "N", "Ga", "N", "Ga", "N", "Ga", "N", "Ga", "N", "Al", "N", "Al", "N", "Al", "N", "Al", "N", "Ga", "N", "Ga", "N", "Ga", "N", "Ga", "N", "Al", "Al", "Al", "Al", "N", "N", "N", "N", "N", "Ga", "N", "N", "Ga", "N", "Ga", "Ga", "Al", "Al", "N", "N", "N", "Sc", "N", "Al", "N", "N", "Ga", "N", "N", "Sc", "Sc", "Sc", "Sc", "Sc", "Zn", "Zn", "Zn", "Zn", "Zn", "Zn", "Sc", "Sc", "Sc", "Sc", "Sc", "Sc", "Zn", "Zn", "Zn", "Zn", "Zn", "Zn", "Sc", "Sc", "Sc", "Sc", "Sc", "Sc", "Zn", "Zn", "Zn", "Zn", "Zn", "Zn", "Sc", "Sc", "Sc", "Sc", "Sc", "Sc"], "cartesian_positions_angstrom": [[4.703, 1.15, -14.015], [4.728, 4.578, -13.987], [1.562, 4.46, -13.886], [1.588, 1.232, -13.889], [4.714, 7.921, -13.399], [1.567, 7.92, -13.446], [6.163, 2.858, -12.706], [3.275, 2.872, -12.701], [6.234, 10.17, -11.741], [3.204, 10.17, -11.739], [3.154, 5.608, -11.71], [6.283, 5.602, -11.707], [4.725, 7.808, -10.569], [4.718, 2.501, -10.55], [1.573, 2.464, -10.553], [1.571, 0.268, -10.471], [4.717, 5.754, -10.436], [1.572, 5.804, -10.434], [4.717, 0.536, -10.437], [1.57, 7.919, -10.405], [4.718, 3.217, -8.738], [4.719, 5.131, -8.666], [1.573, 5.143, -8.647], [1.572, 3.232, -8.678], [4.719, 10.202, -8.624], [4.718, 8.309, -8.637], [1.573, 10.199, -8.558], [1.572, 8.331, -8.472], [3.152, 5.667, -7.723], [6.283, 5.667, -7.723], [3.153, 0.606, -7.718], [6.283, 0.607, -7.717], [6.284, 2.566, -7.737], [3.152, 2.566, -7.738], [3.173, 7.623, -7.682], [6.262, 7.623, -7.681], [3.149, 0.014, -5.888], [3.155, 8.314, -5.896], [3.148, 5.104, -5.895], [3.15, 3.21, -5.93], [-0.003, 0.014, -5.888], [-0.01, 8.314, -5.895], [-0.001, 5.104, -5.895], [-0.005, 3.211, -5.929], [1.573, 7.647, -4.994], [1.573, 5.681, -4.994], [1.573, 2.55, -4.994], [1.573, 0.584, -4.994], [4.718, 7.647, -4.994], [4.718, 5.681, -4.994], [4.718, 2.55, -4.994], [4.718, 0.584, -4.994], [4.718, 0.012, -3.178], [4.718, 8.314, -3.178], [4.718, 5.109, -3.178], [4.718, 3.217, -3.178], [1.573, 0.012, -3.178], [1.573, 8.314, -3.178], [1.573, 5.109, -3.178], [1.573, 3.217, -3.178], [3.145, 7.647, -2.27], [3.145, 5.681, -2.27], [3.145, 2.55, -2.27], [3.145, 0.584, -2.27], [0.0, 7.647, -2.27], [0.0, 5.681, -2.27], [0.0, 2.55, -2.27], [0.0, 0.584, -2.27], [0.0, 0.012, -0.454], [0.0, 8.314, -0.454], [0.0, 5.109, -0.454], [0.0, 3.217, -0.454], [3.145, 0.012, -0.454], [3.145, 8.314, -0.454], [3.145, 5.109, -0.454], [3.145, 3.217, -0.454], [4.718, 7.647, 0.454], [4.718, 5.681, 0.454], [4.718, 2.55, 0.454], [4.718, 0.584, 0.454], [1.573, 7.647, 0.454], [1.573, 5.681, 0.454], [1.573, 2.55, 0.454], [1.573, 0.584, 0.454], [1.573, 0.012, 2.27], [1.573, 8.314, 2.27], [1.573, 5.109, 2.27], [1.573, 3.217, 2.27], [4.718, 0.012, 2.27], [4.718, 8.314, 2.27], [4.718, 5.109, 2.27], [4.718, 3.217, 2.27], [0.0, 7.647, 3.178], [0.0, 5.681, 3.178], [0.0, 2.55, 3.178], [0.0, 0.584, 3.178], [3.145, 7.647, 3.178], [3.145, 5.681, 3.178], [3.145, 2.55, 3.178], [3.145, 0.584, 3.178], [3.145, 0.012, 4.994], [3.145, 8.314, 4.994], [3.145, 5.109, 4.994], [3.145, 3.217, 4.994], [0.0, 0.012, 4.994], [0.0, 8.314, 4.994], [0.0, 5.109, 4.994], [0.0, 3.217, 4.994], [1.572, 7.661, 5.903], [1.572, 5.694, 5.897], [1.576, 2.547, 5.894], [1.584, 0.582, 5.909], [4.719, 7.654, 5.896], [4.718, 5.687, 5.903], [4.716, 2.552, 5.899], [4.705, 0.588, 5.902], [1.578, 5.114, 7.674], [4.718, 5.111, 7.687], [4.709, 10.206, 7.698], [1.576, 10.208, 7.716], [1.585, 3.226, 7.729], [4.706, 3.224, 7.743], [4.724, 8.307, 7.729], [1.57, 8.31, 7.752], [6.282, 0.625, 8.516], [0.007, 2.55, 8.602], [3.143, 5.704, 8.599], [0.007, 5.668, 8.61], [3.141, 2.537, 8.654], [3.148, 0.584, 8.697], [3.156, 7.684, 8.652], [-0.005, 7.654, 8.665], [3.112, 5.04, 10.312], [0.042, 4.987, 10.329], [3.087, 3.189, 10.508], [0.05, 3.092, 10.517], [3.224, 8.378, 10.464], [6.171, 0.181, 10.539], [6.243, 8.255, 10.517], [3.172, 0.103, 10.562], [4.722, 5.446, 11.359], [1.574, 5.609, 11.427], [4.696, 7.717, 11.509], [1.623, 0.371, 11.63], [4.551, 0.761, 11.645], [1.603, 2.541, 11.762], [4.695, 2.799, 11.739], [1.611, 8.195, 11.668], [6.273, 5.814, 12.904], [3.15, 5.668, 12.919], [4.621, 0.301, 13.623], [1.666, 0.196, 13.752], [4.528, 7.816, 14.07], [1.499, 4.075, 14.528], [4.806, 4.054, 14.539], [1.676, 7.603, 14.429], [3.144, 2.188, 15.587], [3.167, 9.306, 15.977], [3.188, 5.867, 16.028], [6.31, 2.082, 15.595], [6.253, 9.216, 15.85], [6.272, 5.915, 16.022], [4.764, 3.858, 17.366], [4.75, 0.82, 17.6], [4.713, 7.562, 17.756], [1.541, 3.887, 17.374], [1.545, 0.794, 17.611], [1.587, 7.572, 17.664], [3.148, 2.42, 19.266], [3.147, 9.283, 19.329], [3.146, 5.692, 19.248], [6.29, 2.436, 19.329], [6.291, 9.286, 19.284], [6.288, 5.7, 19.253], [4.695, 3.974, 21.086], [4.718, 0.745, 21.026], [4.73, 7.576, 20.912], [1.591, 3.987, 21.053], [1.571, 0.748, 21.004], [1.558, 7.565, 20.902], [3.126, 2.283, 22.818], [3.124, 9.269, 22.777], [3.139, 5.842, 22.48], [6.304, 2.296, 22.832], [6.304, 9.276, 22.764], [6.292, 5.812, 22.483]]}, "structure_relaxed_in_r2scan": {"lattice_angstrom": [[6.291, 0.0, 0.0], [0.0, 10.195, 0.0], [-0.007, 2.896, 38.041]], "species": ["Zn", "Zn", "Zn", "Zn", "Zn", "Zn", "Ga", "Ga", "Sc", "Sc", "Sc", "Sc", "Ga", "Ga", "Sc", "N", "N", "N", "N", "Sc", "N", "Al", "Al", "N", "Al", "N", "Al", "N", "N", "N", "N", "N", "Ga", "Ga", "Ga", "Ga", "Al", "N", "Al", "N", "Al", "N", "Al", "N", "Ga", "N", "Ga", "N", "Ga", "N", "Ga", "N", "Al", "N", "Al", "N", "Al", "N", "Al", "N", "Ga", "N", "Ga", "N", "Ga", "N", "Ga", "N", "Al", "N", "Al", "N", "Al", "N", "Al", "N", "Ga", "N", "Ga", "N", "Ga", "N", "Ga", "N", "Al", "N", "Al", "N", "Al", "N", "Al", "N", "Ga", "N", "Ga", "N", "Ga", "N", "Ga", "N", "Al", "N", "Al", "N", "Al", "N", "Al", "N", "Ga", "N", "Ga", "N", "Ga", "N", "Ga", "N", "Al", "Al", "Al", "Al", "N", "N", "N", "N", "N", "Ga", "N", "N", "Ga", "N", "Ga", "Ga", "Al", "Al", "N", "N", "N", "Sc", "N", "Al", "N", "N", "Ga", "N", "N", "Sc", "Sc", "Sc", "Sc", "Sc", "Zn", "Zn", "Zn", "Zn", "Zn", "Zn", "Sc", "Sc", "Sc", "Sc", "Sc", "Sc", "Zn", "Zn", "Zn", "Zn", "Zn", "Zn", "Sc", "Sc", "Sc", "Sc", "Sc", "Sc", "Zn", "Zn", "Zn", "Zn", "Zn", "Zn", "Sc", "Sc", "Sc", "Sc", "Sc", "Sc"], "cartesian_positions_angstrom": [[4.683, 1.222, -14.028], [4.756, 4.665, -13.962], [1.546, 4.506, -13.877], [1.615, 1.313, -13.903], [4.76, 7.766, -13.536], [1.551, 7.846, -13.448], [6.147, 2.902, -12.71], [3.3, 2.954, -12.706], [6.227, 10.104, -11.801], [3.207, 10.07, -11.794], [3.146, 5.718, -11.713], [6.28, 5.693, -11.701], [4.699, 7.834, -10.53], [4.717, 2.464, -10.565], [1.585, 2.363, -10.56], [1.569, 0.225, -10.472], [4.711, 5.782, -10.429], [1.569, 5.855, -10.409], [4.712, 0.518, -10.451], [1.556, 7.944, -10.381], [4.719, 3.216, -8.74], [4.717, 5.132, -8.68], [1.572, 5.14, -8.661], [1.573, 3.222, -8.703], [4.718, 10.202, -8.637], [4.72, 8.32, -8.589], [1.572, 10.191, -8.552], [1.572, 8.339, -8.433], [3.151, 5.664, -7.718], [6.284, 5.664, -7.718], [3.153, 0.615, -7.717], [6.283, 0.615, -7.717], [6.284, 2.57, -7.751], [3.154, 2.57, -7.75], [3.174, 7.62, -7.68], [6.262, 7.62, -7.677], [3.149, 0.013, -5.899], [3.154, 8.313, -5.88], [3.146, 5.104, -5.904], [3.149, 3.21, -5.925], [-0.003, 0.013, -5.899], [-0.009, 8.313, -5.879], [-0.001, 5.104, -5.904], [-0.003, 3.209, -5.926], [1.573, 7.647, -4.994], [1.573, 5.681, -4.994], [1.573, 2.55, -4.994], [1.573, 0.584, -4.994], [4.718, 7.647, -4.994], [4.718, 5.681, -4.994], [4.718, 2.55, -4.994], [4.718, 0.584, -4.994], [4.718, 0.012, -3.178], [4.718, 8.314, -3.178], [4.718, 5.109, -3.178], [4.718, 3.217, -3.178], [1.573, 0.012, -3.178], [1.573, 8.314, -3.178], [1.573, 5.109, -3.178], [1.573, 3.217, -3.178], [3.145, 7.647, -2.27], [3.145, 5.681, -2.27], [3.145, 2.55, -2.27], [3.145, 0.584, -2.27], [0.0, 7.647, -2.27], [0.0, 5.681, -2.27], [0.0, 2.55, -2.27], [0.0, 0.584, -2.27], [0.0, 0.012, -0.454], [0.0, 8.314, -0.454], [0.0, 5.109, -0.454], [0.0, 3.217, -0.454], [3.145, 0.012, -0.454], [3.145, 8.314, -0.454], [3.145, 5.109, -0.454], [3.145, 3.217, -0.454], [4.718, 7.647, 0.454], [4.718, 5.681, 0.454], [4.718, 2.55, 0.454], [4.718, 0.584, 0.454], [1.573, 7.647, 0.454], [1.573, 5.681, 0.454], [1.573, 2.55, 0.454], [1.573, 0.584, 0.454], [1.573, 0.012, 2.27], [1.573, 8.314, 2.27], [1.573, 5.109, 2.27], [1.573, 3.217, 2.27], [4.718, 0.012, 2.27], [4.718, 8.314, 2.27], [4.718, 5.109, 2.27], [4.718, 3.217, 2.27], [0.0, 7.647, 3.178], [0.0, 5.681, 3.178], [0.0, 2.55, 3.178], [0.0, 0.584, 3.178], [3.145, 7.647, 3.178], [3.145, 5.681, 3.178], [3.145, 2.55, 3.178], [3.145, 0.584, 3.178], [3.145, 0.012, 4.994], [3.145, 8.314, 4.994], [3.145, 5.109, 4.994], [3.145, 3.217, 4.994], [0.0, 0.012, 4.994], [0.0, 8.314, 4.994], [0.0, 5.109, 4.994], [0.0, 3.217, 4.994], [1.572, 7.662, 5.915], [1.572, 5.696, 5.89], [1.576, 2.548, 5.909], [1.583, 0.586, 5.905], [4.72, 7.653, 5.903], [4.719, 5.688, 5.896], [4.716, 2.553, 5.915], [4.707, 0.592, 5.897], [1.578, 5.117, 7.681], [4.72, 5.114, 7.696], [4.709, 10.214, 7.708], [1.577, 10.215, 7.727], [1.587, 3.227, 7.734], [4.709, 3.225, 7.75], [4.728, 8.314, 7.721], [1.569, 8.316, 7.751], [6.284, 0.627, 8.526], [0.009, 2.556, 8.636], [3.144, 5.713, 8.582], [0.009, 5.672, 8.601], [3.142, 2.547, 8.685], [3.147, 0.594, 8.694], [3.159, 7.686, 8.652], [-0.007, 7.653, 8.678], [3.115, 5.072, 10.317], [0.049, 5.017, 10.349], [3.093, 3.216, 10.514], [0.062, 3.111, 10.524], [3.243, 8.382, 10.444], [6.17, 0.159, 10.563], [6.232, 8.242, 10.515], [3.17, 0.092, 10.566], [4.723, 5.491, 11.325], [1.581, 5.67, 11.393], [4.682, 7.676, 11.516], [1.625, 0.389, 11.62], [4.547, 0.791, 11.63], [1.615, 2.535, 11.78], [4.709, 2.828, 11.758], [1.628, 8.102, 11.64], [6.258, 5.872, 12.955], [3.114, 5.579, 12.953], [4.563, 0.263, 13.597], [1.668, 0.11, 13.702], [4.387, 7.853, 14.025], [1.392, 4.074, 14.52], [4.895, 4.084, 14.546], [1.726, 7.65, 14.366], [3.142, 2.281, 15.56], [3.144, 9.36, 15.987], [3.189, 5.883, 16.011], [6.303, 2.002, 15.536], [6.22, 9.155, 15.791], [6.289, 5.971, 16.032], [4.831, 3.847, 17.304], [4.774, 0.866, 17.547], [4.682, 7.559, 17.764], [1.471, 3.863, 17.301], [1.513, 0.846, 17.567], [1.612, 7.568, 17.697], [3.153, 2.431, 19.18], [3.149, 9.34, 19.257], [3.14, 5.625, 19.162], [6.283, 2.461, 19.322], [6.289, 9.333, 19.184], [6.29, 5.663, 19.19], [4.658, 3.898, 21.11], [4.709, 0.784, 20.961], [4.726, 7.568, 20.683], [1.633, 3.906, 21.044], [1.582, 0.797, 20.926], [1.566, 7.552, 20.673], [3.126, 2.203, 22.805], [3.126, 9.223, 22.608], [3.143, 5.89, 22.327], [6.308, 2.246, 22.802], [6.315, 9.232, 22.552], [6.291, 5.824, 22.322]]}}], "notes_on_the_results": {"notes": ["in cell 1 one or more of the contact's atoms have at least four N neighbours, as in their nitride, which the mixed layer's thickness can miss; the barrier is that of this reacted interface", "in its cell the two crystals have mixed, so the interface isn't abrupt: the barrier there is that of the mixed layer found, and not of the contact's own crystal and face, and the interface energy includes the heat of that reaction, as far as this thin cell and short search let it go", "the search could add or remove atoms at the chemical potentials given, as if from a reservoir, and the interface energy includes what that gained; had the two crystals been their only source, with pure elements left over or the alloy's proportions shifted, the same cells would give −0.34 J/m², or less if those elements reacted in turn"]}, "run_times": ["structure search with the learned potential PET-MAD (186 atoms): 954 s on 16 vCPUs (AMD EPYC).", "r²SCAN relaxation in our DFT code (186 atoms): 243 s on 16 vCPUs (AMD EPYC).", "r²SCAN single point in our DFT code (186 atoms): 1,342 s on 16 vCPUs (AMD EPYC)."]}